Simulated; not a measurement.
{"formula": "FeRh5", "space_group": "C2/m", "property": "magnetic ground state among collinear orders", "method": {"name": "r²SCAN", "program": "dft", "known_error": "On metals of V to Ni other than oxides and halides in our tests, it told rightly whether a magnet has a net moment or is an antiferromagnet in 82 of 96, made strong magnets' net moments 14% too large on average, and gave moments to 13 of 22 that have no magnetic order. Its competing phases and elements may have used any of our builds. Put on one zero, their energies agreed within 0.13 meV per atom in nine of ten, but about one magnetic run in fifty ended in another state."}, "notes": ["The moments are spins alone, and a site's is that within a sphere whose radius is about 0.4 of its atom's shortest bond.", "A label such as Rh3 counts that element's sites, in the structure's order.", "r²SCAN puts the magnetic metals Cr, Fe and Co too low in energy beside many of their compounds, so one that has been made can seem unstable, most of all where that element is among its competing phases.", "Plain r²SCAN's moments in the antiferromagnetic metals that we tested were about right where the measured ones are large, but 1 to 2 μB too high where those are about 2 μB or less. Plain r²SCAN also gives moments, small or large, to many metals that have no magnetic order."], "caution": "Some of these results are doubtful; see the notes after them.", "structure": {"cell": {"a": 13.824, "b": 2.695, "c": 4.609, "beta": 108.7}, "sites": [["Fe", "2a", 0, 0, 0], ["Rh", "2d", 0, 0.5, 0.5], ["Rh", "4i", 0.1656, 0, 0.5028], ["Rh", "4i", 0.337, 0, 0.9976]], "relaxed_in": "r²SCAN", "starting_structure": "a calculated one from the Alexandria database"}, "values": {"magnetic_order": "antiferromagnetic", "kind_of_order_is_decided_in_this_method": true, "net_moment_μB_per_formula_unit": 0.0, "site_moments_μB": {"Fe": [3.33, -3.33], "Rh3": [0.22, -0.22]}, "list_of_orders": [{"order": "the ground state's order (spins opposed in none of the Fe–Fe pairs at 2.69 Å, all at 4.63 Å and none at 7.05 Å)", "energy_meV_per_magnetic_atom": -97}, {"order": "spins opposed in none of the Fe–Fe pairs at 2.69 Å, all at 4.63 Å and all at 7.05 Å", "energy_meV_per_magnetic_atom": -82}, {"order": "spins opposed in all of the Fe–Fe pairs at 2.69 Å, none at 4.63 Å and half at 7.05 Å", "energy_meV_per_magnetic_atom": -59}, {"order": "spins opposed in none of the Fe–Fe pairs at 2.69 Å, none at 4.63 Å and all at 7.05 Å", "energy_meV_per_magnetic_atom": -43}, {"order": "parallel spins", "energy_meV_per_magnetic_atom": 0}]}, "ground_state": {"method": "r²SCAN", "program": "dft", "energy_above_hull_meV_per_atom": 22}, "notes_on_the_results": {"notes": ["By their coarse meshes of k-points, the list's energies can be several meV off.", "Spins are parallel out to 2.69 Å, and opposed in all of the Fe–Fe pairs at 4.61 Å and in all at 5.34 Å. The spins form alternating (001) layers, 4.4 Å apart.", "This is the lowest state found from nine collinear starts. The list's distances and energies, per Fe, are from rougher runs with fewer k-points, on the structure relaxed from parallel spins. With the two compared states relaxed and with the full k-points, this state lies 108 meV per Fe below parallel spins. The list leaves out further states, from −34 up."]}}